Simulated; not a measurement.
{"formula": "V(PO4)(OH)", "space_group": "C2/c", "property": "effective masses", "method": {"name": "r²SCAN+U without spin–orbit coupling or phonons, as the bare bands' conductivity masses, averaged over each edge's carriers at 300 K", "program": "The DFT code and BoltzTraP2 26.3.1"}, "notes": ["A carrier's mass is the harmonic mean over directions.", "The distance to the next band is the least at one k-point, among the states within 0.1 eV of the edge.", "A density-of-states mass is that of one band with both spins which would hold as many carriers.", "The moments are held in their order, which a real crystal may have lost at 300 K. Another order, even of nearly the same energy, can halve or double a heavy mass.", "Values are capped at 50 mₑ. A heavier mass is only rough, and the interpolation's noise can make it far too light.", "These masses can depend strongly on the U, and with the same U two codes differed by a quarter in one of our tests. Real carriers in such a crystal may hop as small polarons, which are left out.", "Coordinates of k are in the reciprocal axes of the conventional cell.", "The remaining notes are on the crystal's structure and ground state.", "r²SCAN+U can choose the wrong magnetic order, or give one to a crystal that really has none.", "A U can give moments to a compound with one d electron that really has none, as it does the metal SrVO₃, and VO₂, whose ions really pair."], "caution": "Some of these results are doubtful; see the notes after them.", "values": {"electron_mass_mₑ": 2.4, "electron_masses_by_direction_mₑ": {"at 11° from the normal to the ab plane": 1.6, "at 11° from a": 2.2, "along b": 5.4}, "electron_density_of_states_mass_mₑ": 2.4, "effective_density_of_conduction_states_at_300_K_per_cm3": 9.5e+19, "conduction_bottom_at": "zone-boundary point k = (0.5, 0.5, −0.5)", "distance_to_the_next_conduction_band_of_its_spin_eV": 0.07, "distance_to_the_conduction_bottom_of_the_other_spin_eV": 0.84, "hole_mass_mₑ": 11, "hole_masses_by_direction_mₑ": {"along [101]": 3.9, "along b": "over 50", "along [10−1]": "over 50"}, "hole_density_of_states_mass_mₑ": 16, "effective_density_of_valence_states_at_300_K_per_cm3": 1.6e+21, "valence_top_at": "near k = (0.16, 0.59, −0.17)", "distance_to_the_next_valence_band_of_its_spin_eV": 0.04, "distance_to_the_valence_top_of_the_other_spin_eV": 0.76}, "structure": {"cell": {"a": 7.215, "b": 7.187, "c": 7.195, "beta": 118.56}, "sites": [["V", "4c", 0.25, 0.25, 0], ["H", "4e", 0, 0.5208, 0.25], ["P", "4e", 0, 0.1229, 0.25], ["O", "4e", 0, 0.6562, 0.25], ["O", "8f", 0.1005, 0.2539, 0.1539], ["O", "8f", 0.1706, 0.0048, 0.4243]], "relaxed_in": "r²SCAN+U (U = 1 eV on V)", "starting_structure": "a calculated one from the Open Quantum Materials Database"}, "ground_state": {"method": "r²SCAN+U", "program": "dft", "energy_above_hull_meV_per_atom": 0, "magnetic_order": "ferromagnetic", "kind_of_order_is_decided_in_this_method": false}, "notes_on_the_results": {"notes": ["The valence band comes within 0.02 eV of its top at the zone-boundary point k = (0.5, 0.5, −0.5) too.", "Holes, whose edge lies at a point near k = (0.16, 0.59, −0.17): 3.86 mₑ along [101], 350 along b and 1100 along [10−1], with a harmonic mean of 11.4. Their band comes within 0.02 eV of that edge at the zone-boundary point k = (0.5, 0.5, −0.5), where the gap counts as direct. Their density-of-states mass, that of one band with both spins which would hold as many carriers as all their valleys do, is 16.1 mₑ. At the edge's own wavevector, the next band of its spin lies 0.44 eV lower. Among the states within 0.1 eV of the edge, that vertical distance falls to about 0.04 eV. The other spin's edge lies about 0.76 eV lower.", "The gap of these bands, 1.24 eV, is well under HSE06's, 2.81, but HSE06 can overstate the gaps of such compounds, so either may be the nearer.", "The remaining notes are on the crystal's structure and ground state.", "The crystal's relaxation began in space group P-1 with 16 atoms in the primitive cell, and ended within 0.03 Å of the higher symmetry of space group C2/c.", "The magnetic order is undecided, since the lowest states are too close to rank with confidence.", "The gap depends on the order: in r²SCAN+U and on the same k-points, another state, with opposed spins and no net moment, has a gap that is 0.08 eV wider."], "on_the_method": {"known_error": "We have no test on magnets or on bands as narrow as its holes', whose masses depend strongly on the functional and the U, and whose real carriers often hop as small polarons."}}, "run_times": {"this_property": ["r²SCAN+U single point with band energies, 6 runs (16 atoms, 288 k-points, spin-polarised): from 18 s (bands at 1 k-point) to 63 s (bands at 269 k-points) on 16 vCPUs (Intel Xeon), summing to 4.6 min.", "BoltzTraP2, band interpolation and Boltzmann transport (16 atoms, 5 bands, 694 irreducible k-points): 13 s on 4 vCPUs (Intel Xeon).", "Together these used 74 vCPU-minutes."]}}